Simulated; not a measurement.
{"formula": "Ca2Bi", "space_group": "P4/nmm", "property": "magnetic ground state among collinear orders", "method": {"name": "r²SCAN+rVV10", "program": "dft", "known_error": "On metals with no moment on V to Ni or in an f shell in our tests, it told rightly whether a magnet has a net moment or is an antiferromagnet in 4 of 7, gave moments to 7 of 18 that have no magnetic order, and made weak magnets' moments several times too large. Its competing phases and elements may have used any of our builds. Put on one zero, their energies agreed within 0.13 meV per atom in nine of ten, but about one magnetic run in fifty ended in another state."}, "notes": ["The moments are spins alone, and a site's is that within a sphere whose radius is about 0.4 of its atom's shortest bond.", "A label such as Ca1 counts that element's sites, in the structure's order.", "The values with spin–orbit coupling rest on a further run, with no atom moved and the spins started along c. All the others leave it out.", "The polarisation is averaged over about 0.1 eV."], "caution": "Some of these results are doubtful; see the notes after them.", "values": {"magnetic_order": "ferromagnetic", "kind_of_order_is_decided_in_this_method": false, "net_moment_μB_per_formula_unit": 0.99, "magnetisation_T": 0.12, "site_moments_μB": {"Ca1": 0.24, "Ca2": 0.13}, "spin_polarisation_at_fermi_level_percent": 58, "with_spin_orbit": {"sizes_of_spin_moments_μB": {"Ca": {"from": 0.13, "to": 0.23}}, "net_spin_moment_μB_per_formula_unit": 0.97}, "without_it_on_the_same_k_points": {"sizes_of_spin_moments_μB": {"Ca": {"from": 0.13, "to": 0.23}}, "net_spin_moment_μB_per_formula_unit": 0.97}, "list_of_orders": [{"order": "parallel spins", "energy_meV_per_magnetic_atom": 0}, {"order": "spins opposed in all of the Ca1–Ca1 pairs at 8.59 Å", "energy_meV_per_magnetic_atom": 0.4}, {"order": "no moments", "energy_meV_per_magnetic_atom": 92}]}, "structure": {"origin_choice": 2, "cell": {"a": 4.751, "c": 8.591}, "sites": [["Ca", "2a", 0.75, 0.25, 0], ["Ca", "2c", 0.25, 0.25, 0.352], ["Bi", "2c", 0.25, 0.25, 0.7284]], "relaxed_in": "r²SCAN+rVV10", "starting_structure": "a calculated one from the Alexandria database"}, "ground_state": {"method": "r²SCAN+rVV10", "program": "dft", "energy_above_hull_meV_per_atom": 56}, "notes_on_the_results": {"notes": ["By their coarse meshes of k-points, the list's energies can be several meV off.", "The crystal lies 56 meV per atom above another structure of this formula, one from the Materials Project in space group I4/mmm.", "The magnetic order is undecided, since the lowest states are too close to rank with confidence. One of them has opposed spins and no net moment, and the values are for another. DFT often gives a metal weak moments that the real one lacks, so this one's may not be real.", "No state is clearly lower than this one, of those found from nine collinear starts. The list's distances and energies, per Ca, are from rougher runs with fewer k-points, on the structure relaxed from parallel spins. With the two compared states relaxed and with the full k-points, the best other state lies 0.2 meV per Ca higher. One rougher run, whose opposed spins are slight within the atomic spheres, ended 1.1 meV per Ca below parallel spins, and isn't counted among the other states.", "It isn't a half-metal: the minority spin has a gap of 1.11 eV, but the Fermi level lies 0.28 eV above it."]}}